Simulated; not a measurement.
{"formula": "Au6Zn3Ga", "space_group": "P2_1/m", "property": "plasma frequency and Fermi velocity", "method": {"name": "r²SCAN", "program": "The DFT code and BoltzTraP2 26.3.1", "known_error": "In our tests on 28 metals, its plasma frequencies missed the measured ones by 13% in the median and were mostly too high, most of all in the magnets Fe and FeSn, at 1.7 and 2.6 times the measured."}, "notes": ["BoltzTraP2 interpolated the bands from 3540 irreducible k-points. The sums over the Fermi surface are at 300 K, without spin–orbit coupling. The plasma frequency is Drude's, unscreened. All electrons are taken to have one mean free path λ, which isn't calculated. Correlations that make electrons heavier are left out."], "structure": {"cell": {"a": 7.969, "b": 4.492, "c": 9.902, "beta": 109.8}, "sites": [["Au", "2e", -0.0236, 0.25, 0.4098], ["Au", "2e", 0.2161, 0.25, 0.04], ["Au", "2e", 0.3063, 0.25, 0.3491], ["Au", "2e", 0.4599, 0.25, 0.6447], ["Au", "2e", 0.6113, 0.25, 0.1876], ["Au", "2e", 0.8892, 0.25, 0.8045], ["Zn", "2e", 0.17, 0.25, 0.7179], ["Zn", "2e", 0.7063, 0.25, 0.5032], ["Zn", "2e", 0.9233, 0.25, 0.1237], ["Ga", "2e", 0.587, 0.25, 0.9192]], "relaxed_in": "r²SCAN", "starting_structure": "a calculated one from the Alexandria database"}, "values": {"plasma_frequency_eV": 6.21, "rms_fermi_velocity_1e5_m_per_s": 9.75, "resistivity_times_mean_free_path_1e-16_ohm_m2": 13.1, "lowest_plasma_frequency_eV": 5.19, "highest_plasma_frequency_eV": 7.36, "resistivity_times_mean_free_path_along_best_axis_1e-16_ohm_m2": 9.89, "resistivity_times_mean_free_path_along_worst_axis_1e-16_ohm_m2": 17.6}, "ground_state": {"method": "r²SCAN", "program": "dft", "energy_above_hull_meV_per_atom": 43, "magnetic_order": "none"}, "notes_on_the_results": {"notes": ["The plasma frequency is 7.36 eV along b, 5.89 at 21° from [101] and 5.19 at 8° from [10−1], with a root mean square of 6.21. On their own k-mesh, these sums have 0.26 states per eV and atom at the Fermi level.", "The resistivity times λ is 9.89 × 10⁻¹⁶ Ω m² along b, 14.2 at 19° from [101] and 17.6 at 6° from [10−1], with a harmonic mean of 13.1."]}, "run_times": {"this_property": ["r²SCAN single point with band energies, 15 runs (20 atoms, 144 k-points): from 36 s (bands at 72 k-points) to 2.5 min (bands at 320 k-points) on 16 vCPUs (Intel Xeon), summing to 24 min.", "BoltzTraP2, band interpolation and Boltzmann transport, 4 runs (20 atoms, 10 bands): from 11 s (72 irreducible k-points) to 16 s (1,239 irreducible k-points) on 4 vCPUs (AMD EPYC), summing to 55 s.", "BoltzTraP2, band interpolation and Boltzmann transport (20 atoms, 10 bands, 3,540 irreducible k-points): 39 s on 32 vCPUs (Intel Xeon).", "Together these used 6.9 vCPU-hours."]}}